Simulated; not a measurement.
{"formula": "YHfCu", "space_group": "I4/mmm", "property": "Bader charges", "method": {"name": "r²SCAN, with Bader's analysis of the density", "program": "our DFT code", "known_error": "In our tests on over 100 crystals, our DFT code's and VASP's mean charges of an element differed by 0.01 e in the median, and by about 0.3 e at most, in perchlorates, where our DFT code's match a calculation with all the electrons."}, "notes": ["A Bader charge is not an oxidation state: in a salt it's usually smaller, and in an alloy it also counts how the atoms share the space.", "Our own script averages the atoms' charges, and gives any maximum of the density on a bond between two like atoms of a non-metal or metalloid to those atoms.", "Electrons between the atoms, as in an electride, count as an atom's unless the density has a maximum there.", "The values leave out spin–orbit coupling."], "structure": {"cell": {"a": 4.445, "c": 13.475}, "sites": [["Y", "4e", 0, 0, 0.1859], ["Hf", "4c", 0, 0.5, 0], ["Cu", "4e", 0, 0, 0.388]], "relaxed_in": "r²SCAN", "starting_structure": "a calculated one from the Alexandria database"}, "values": {"mean_charges_e": {"Y": 1.44, "Hf": 0.67, "Cu": -2.1}, "mean_basin_volumes_Å3": {"Y": 18.8, "Hf": 20.1, "Cu": 27.7}}, "ground_state": {"method": "r²SCAN", "program": "our DFT code", "energy_above_hull_meV_per_atom": 67, "magnetic_order": "none"}, "run_times": {"this_property": ["Our DFT code, r²SCAN single point with Bader charges (6 atoms, 800 k-points): 27 s on 4 vCPUs (Intel Xeon)."]}}